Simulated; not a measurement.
{"film": "TiN", "face": "TiN(100)", "precursor": "Ti(CH3CH(CH3)O)4", "co_reactants": ["NH3", "H2"], "about": "A calculated cycle of thermal atomic layer deposition (ALD), in growth on one face of the film itself, so it says nothing of nucleation on another material. Its values are calculated, and use a measurement only where they say so. The precursor and the process may never have been tried, and volatility wasn't calculated. * marks an adsorbed species, (g) a gas and (s) a solid. Formulas show which atoms are joined, and no multiple bonds.", "caveat": "In rev-vdW-DF2's tests of this slab with Cl, CO and an adatom, a finer k-mesh than the energies' moved an energy of adsorption by up to 0.03 eV (1.4%), a wider cell (where the site was the same) by 0.010 eV (0.5%), and more held layers by 0.12 eV (6.2%), where the percentages are of those energies' mean size. Its low work function can bring the program's warning of density in the vacuum, but 7.5 Å more vacuum moved the energies of NH₃, NH₂ and Br by under 0.001 eV (0.1% of their binding). Vibrations are taken on a rigid slab, so by the reduced mass the stretch of a bond to one of its N, other than H's, can be a quarter or more too low.", "series": ["Thermal ALD on TiN(100) with NH3 and then H2, in which the metal's precursor changes", "Thermal ALD on TiN(100) from Ti(CH3CH(CH3)O)4, in which the co-reactant changes", "Thermal ALD from Ti(CH3CH(CH3)O)4 and NH3 and then H2, in which the film or its face changes"], "conditions": "Ti(CH3CH(CH3)O)4 at 10 Pa for 2 s, then NH3 at 100 Pa for 10 s, then H2 at 100 Pa for 10 s, each followed by 5 s in vacuum.", "method": {"slab": "The slab was cut from the crystal at rev-vdW-DF2's lattice (a = 4.230 Å), and is 6.4 Å thick, with its lowest 50% of atoms held and N and Ti outermost. In rev-vdW-DF2 it had the lowest surface energy of 6 endings with the film's own formula, of 6 low-index faces that aren't polar, each in its smallest cell.", "dft": "Plane-wave PAW DFT in our DFT code. Each adsorbed fragment and each step was calculated alone on a slab about 11 to 14 Å wide. Learned potentials proposed poses and paths, and rev-vdW-DF2 gave the structures and the adsorbates' harmonic vibrations. r²SCAN+rVV10, optB88-vdW and RPBE are single points on those. optB88-vdW is close kin to rev-vdW-DF2, so their agreement shows little. RPBE has no dispersion, and can leave a molecule unbound on those structures, which acts as a false barrier to its landing, so its kinetics means little for bulky precursors.", "network": "The steps were listed by rule: the loss of each ligand, the scissions of small fragments, chosen transfers of H and of ligands, and the ways to volatile products. A step outside that list may be faster. A metal complex or silane that any of our cycles doses is taken only in the pose in which it lands, even where a step makes it on the face. Some have a form that is lower by 0.2 to about 2 eV, so such a step can be far too slow. A larger ligand breaks down only by the one or two routes that a rough search with the learned potential PET-MAD found easiest, and takes H in one order. That choice matters: for one Ru precursor, adding other cycles' carbon fragments cut the growth 7 to 600 times, and the precursor's own deposition thousands of times. On a nitride the metal can also take one NH3, or a fragment of it, which may have fewer H as ligands leave. It keeps that while its other ligands leave in one assumed order. The metal and its N then join a nitride as at a kink, bare or with one adsorbed O, or in the further run with one halogen, and nitrides can grow in every run. No N bridges two adsorbed metal atoms, and the slab's own N can be bonded to, but leaves only by way of the solid. An amine or a hydrazine gives the metal N only by breaking on the face. For crowding, species with only N, H and the metal count as a co-reactant's, whichever reactant brought their N.", "rates": "Harmonic transition-state theory, on the adsorbates' own modes less a saddle's lowest, with those under 50 cm⁻¹ raised to that, and ideal gases with their full entropy. There's no tunnelling, and equivalent paths count once. Diffusion and a molecule's landing in its adsorbed state are assumed to have no barrier. An atom joins or leaves a solid, with no barrier, as a bare adatom. On a flat face a lone one usually lies well above the solid, so the last ligand may leave more easily at a real step or island. A metal atom can also do so with one of the face's O, as at a kink, and in a further run with one halogen. Either can give etching, which may or may not be real. Where DFT's layers of a compound film's own elements, or of Al or Zn, gather into islands, atoms also pass straight between those and the solids, which can speed etching as well as growth, though a step's values are a lone adatom's. Other atoms first have to leave theirs.", "simulation": "Our own mean-field rate equations, with 15 sites a nm² and nothing fitted to measurements, ran from the clean face for up to 100 cycles. Residues can go on building up for thousands, so even a growth that isn't marked as still changing may later fall, or stop. By-products never return, one with a metal, Si or B but no C or H leaves no faster than its vapour pressure in that functional allows (where it isn't also a reactant, and the calculated solids and 100 Pa of O2 can make it up; RPBE's is often many powers of ten above the others', and can give false etching), and the face keeps its structure. In a cycle, residues stay on top and block the face, and a solid that their chemical potentials favour is only noted. The precursor was also run by itself, on the steps that all its cycles on this face share, and once more with its metal's carbides, nitrides, oxides and phosphides free to grow and one atomic layer of the film within reach. Any carbon of its own can also become graphite, with no barrier, in a third such run, and in no other. In those three its own O, and its N except on a nitride, are crowded as its other fragments are. No other solid has a surface of its own, so the model can miss the growth of an oxide that ends a real window. The cycles ended sooner only where they repeated exactly, or were very slow to integrate. Any others are marked as still changing if their deposit varied by over 5% plus 0.005 atoms a nm² in the last 30, unless they swing. A swing's mean can depend on the time steps. The metal and each calculated compound of the film's two elements can grow, with no barrier to nucleation or to mixing, though a bare metal atom reaches a compound only through its pure solid, and one atomic layer of the earlier film can react in each cycle, or in the whole of a reactant's run by itself. Many windows rest on that depth. Bare foreign adatoms that are under 1e-20 a site name no solid, unless the face also holds islands of them, or bare carbon chains.", "crowding": "A fragment's binding weakens as in DFT's layers of it, or of one with the same two or more atoms other than H, and steeply beyond the densest, which a small cell can make too sharp for a large ligand. Any other, and NH3, is raised by the layer's spreading pressure times its van der Waals footprint, and if it's volatile by at most its binding. Any attraction in DFT's layers is left out, unless single atoms gather into islands. A gas with a calculated vapour pressure counts as volatile above 1e-4 Pa, a sharp switch that can itself start or stop the growth. Only this cycle's own layers lend their curves, so another cycle on this face may crowd the same fragment differently. A molecule that may lie on top of the layer takes almost no room, so one that evaporates slowly can pile up past a layer. A metal complex's saddle is raised as its reactants are, and any other by the mean of its two sides. There are no hydrogen bonds between unlike species, so NH3 and H2O are hindered too much. In 5678 of our rev-vdW-DF2 calculations of a fragment or a saddle in a layer of another, made after this rule was chosen, the mean rise was 0.52 eV, and 0.80 eV by this rule, whose mean error was 0.50 eV (77% of the rises' mean size). 40% of those layers were of O, CO, Cl or F, and 75% on pure metals. A full layer can jam, since a step's products need their whole size in it, which can give a false lack of growth. Growth can be very sensitive to those sizes: making one residue 7% smaller cut one cycle's a hundredfold, and giving fragments that differ only in H their own sizes, in place of one, moved some onsets by over 200 K, in several functionals alike. The model also assumes that H crowds only H, that bare metal atoms crowd only each other, that a co-reactant's own O, N, halogen, Si, B, Al or Zn species crowd only each other (but for O beside a halide or oxide precursor), and that all the rest crowd each other. In DFT's layers those groups do crowd each other. The assumption stands in for a real layer's defects and for reactions on top of it, so the groups' amounts can add up to more than a real face holds. One further run has a single group. Where a layer was calculated in two cells, and its lone fragment binds more strongly in the wider one than in the narrower, that gain is left out, as is any smaller repulsion."}, "checks_against_measurements": ["This model missed our pass mark against published processes (70% of each outcome right, and temperatures within 50 K, better than guessing their median and 75% in order). So did an earlier version, whose cases guided its changes. It ran at its own doses, on flat faces, and is fitted to no case, but wasn't built blind to any. Growth counted, self-limited or not, at any temperature that the paper tried, unless one foreign solid stayed favoured. The figures are rev-vdW-DF2's. Its new cases are too few for a pass. Of 6 processes that grew the metal, it grew it in 3, but all of those are just old cases with one more dose. In 6 that grew an oxide or a nitride, it grew no metal, but nothing else either. For 7 precursors, its temperatures of decomposition were a mean 219 K from the published ones (42% of the absolute temperature; +162 K with its sign), or 120 K (23%; +40 K) if their carbon can become graphite, against 85 K for guessing their median. Many of the published ones are only upper bounds, and one is disputed. On the old cases, which are no test of the changes, it grew the metal in 19 of the 24 that did (RPBE in 4, and rev-vdW-DF2 in 2 if every adsorbate crowds every other), and wrongly in 3 of the 11 that didn't. It was off by 78 K (16%; +58 K) in 18 lowest reported temperatures of growth, against 47 K for guessing, and by 267 K (50%; +255 K) in 8 of decomposition, or 126 K (24%; +37 K) with graphite, against 86 K. Temperatures outside 50 to 650 °C count as those ends, and without graphite 9 of the 15 precursors didn't decompose below 650 °C. Most of the processes that grew the metal burn the ligands of Ru, Rh or Ir, and none confirms the model's growth from a chloride, or of a silicide or an aluminide.", "The model also missed our pass mark on published processes for Co, Cu, Ni, Pt, W and four nitrides, with no silicide or aluminide among them. They were listed beforehand, but the model was then changed after runs on closely related cycles, and a few weren't calculated. In rev-vdW-DF2 it grew the metal in 13 of 15 that did (7 if every adsorbate crowds every other, and 4 in RPBE), though two of those were only a Cu precursor's own decomposition. The count stayed at 13 until more of nitrogen's steps were added, which made it 14, but that came after these results had been seen, so the gain is no test. It grew the metal in just 2 of 12 more that had been set aside as poorer tests. It grew a conducting nitride in 2 of 10 that did, and only from 450 °C. Of 28 that gave an oxide, another nitride or nothing, it wrongly grew the conductor in 11 (4 with that crowding), and nothing in 14. With O₂ or O₃ as the only co-reactant, all 12 processes of Co, Cu, Ni and W really gave oxides, but it gave the metal in 7. It was off by a mean 122 K (23% of the absolute temperature; +89 K with its sign) in 11 lowest reported temperatures of growth, most of all on the nitrides, against 79 K for guessing their median. In 11 temperatures of decomposition, many only bounds and none on Cu or Ni, it was off by 264 K (51%; +264 K), or 135 K (26%; +84 K) with graphite, against 66 K. Those figures count as 650 °C the 2 that didn't grow below that, and the 7 that didn't decompose (1 with graphite).", "Against the tabulated enthalpies of 26 whole reactions of 12 precursors (halides, carbonyls and RuO₄), for each molecule of precursor, the mean absolute error was 1.57 eV (47% of the mean size) in rev-vdW-DF2, 1.59 (47%) in r²SCAN+rVV10, 1.94 (57%) in optB88-vdW and 1.76 (52%) in RPBE. Every one was too far uphill in every method, so the methods' spread doesn't show this error. VASP repeated three of them in all but RPBE, and was a further 0.05 to 0.36 eV uphill (2% to 13% of the error). In rev-vdW-DF2, 93 differences between them of over 0.3 eV (5.1 on average) were 15% off, and 95% had the right sign. So rev-vdW-DF2 missed our pass mark (0.5 eV and 15%). For 3 that burn two precursors' ligands, the mean absolute error was 5.53 eV (8.9% of the mean size) in rev-vdW-DF2, 4.46 (7.1%) in r²SCAN+rVV10, 5.67 (9.1%) in optB88-vdW and 4.88 (7.8%) in RPBE. So rev-vdW-DF2 missed our pass mark (the same).", "Against 15 barriers of small molecules on Ru, Rh, Ir and NiAl, derived from measurements (three are those of functionals that match molecular beams, one of them RPBE), the mean absolute error was 0.41 eV (46% of the mean size) in rev-vdW-DF2, 0.50 (55%) in r²SCAN+rVV10, 0.35 (39%) in optB88-vdW and 0.16 (18%) in RPBE. On average rev-vdW-DF2 put the 7 from the gas 0.56 eV (77%) too low, the 5 splittings on the surface 0.29 eV (31%) too low and the 3 recombinations 0.28 eV (22%) too high. In rev-vdW-DF2, 29 differences between them of over 0.2 eV (0.87 on average) were 58% off, and 86% had the right sign. So rev-vdW-DF2 missed our pass mark (0.2 eV and 25%, with differences under 50% off and 85% right in sign). RPBE met it. Trends between faces are barely tested. No measured case had a halogen, a precursor or a large ligand, or was on Mo or a silicide.", "Against 9 binding energies of H, O and small molecules on Ru, Rh and Ir, derived from measurements, the mean absolute error was 0.33 eV (29% of the mean size) in rev-vdW-DF2, 0.49 (43%) in r²SCAN+rVV10, 0.33 (29%) in optB88-vdW and 0.29 (25%) in RPBE. In rev-vdW-DF2, all of them were too strong. RPBE's error is mostly that of NH₃ and two alkanes, which it binds too weakly or not at all. In rev-vdW-DF2, 7 differences between them of over 0.2 eV (0.61 on average) were 25% off, and 100% had the right sign. So rev-vdW-DF2 missed our pass mark (0.2 eV and 25%, with differences under 50% off and 85% right in sign). Trends between faces are barely tested. No measured case had a halogen, a precursor or a large ligand, or was on Mo or a compound."], "this_network": {"fragments": 103, "steps": {"with a saddle": 198, "with no saddle on their lowest proposed path": 5, "with an estimated top": 3}, "layers": 18}, "how_steps_are_given": "Each functional's list is the reaction energy and the barrier (electronic, in eV), and log10 of the rate constant per second at 200, 300 and 400 °C. All are for the bare face, and count from reactants that lie apart, so crowding changes them. A rate is the constant times each reactant's coverage, and a landing's is for one site at its dose's pressure. The bonds and the prefactor are rev-vdW-DF2's, and the prefactor goes with the electronic barrier at 300 °C. The lists of fastest steps rank only scissions, chosen transfers and desorption, and not additions or most other reverse steps, which may be faster.", "cycle": {"simulation": "rev-vdW-DF2's at 425 °C", "outcome": "self-limited growth", "its last cycle's balance for each Ti atom, to two figures, without traces but with side reactions, which an endless supply of gas can make huge": "Ti(CH3CH(CH3)O)4(g) + 1.2 NH3(g) → TiN(s) + 3 CH3C(CH3)O(g) + 0.38 CH3CH2CH3(g) + 0.62 CH3CHCH2(g) + 2.4 H2(g) + 0.081 N2(g) + H2O(g)", "route": "One closed route along that cycle's net flows, for one unit of TiN. Others run beside it, so its net reaction needn't be the balance. On balance this route takes up no H2.", "net": {"reaction": "Ti(CH3CH(CH3)O)4(g) + NH3(g) → TiN(s) + 3 CH3C(CH3)O(g) + CH3CH2CH3(g) + 3/2 H2(g) + H2O(g)", "electronic energy, and free energy at 200, 300 and 400 °C with each gas at 1 bar, in eV": {"rev-vdW-DF2": [2.72, -1.17, -1.86, -2.53], "r²SCAN+rVV10": [3.05, -0.84, -1.52, -2.2], "optB88-vdW": [2.88, -1.01, -1.7, -2.37], "RPBE": [2.15, -1.75, -2.43, -3.11]}, "agreement": "The functionals agree on the sign at 300 °C, where they differ by up to 0.91 eV, or 48% of its mean size."}, "doses": [{"dose": "Ti(CH3CH(CH3)O)4", "sum": "Ti(CH3CH(CH3)O)4(g) → TiO(CH3CH(CH3)O)2* + CH3C(CH3)O(g) + CH3CH2CH3(g)", "steps": [{"step": "Ti(CH3CH(CH3)O)4(g) → Ti(CH3CH(CH3)O)4*", "rev-vdW-DF2": [-3.91, 0.0, 3.7, 3.6, 3.6], "r²SCAN+rVV10": [-4.61, 0.0, 3.7, 3.6, 3.6], "optB88-vdW": [-4.37, 0.0, 3.7, 3.6, 3.6], "RPBE": [-0.33, 0.0, -3.4, -3.9, -4.2]}, {"step": "Ti(CH3CH(CH3)O)4* → TiO(CH3CH(CH3)O)3* + CH3CHCH3*", "rev-vdW-DF2": [-0.27, 1.17, 2.6, 4.6, 6.0], "r²SCAN+rVV10": [-0.52, 1.16, 2.7, 4.6, 6.0], "optB88-vdW": [-0.32, 1.12, 3.0, 5.0, 6.3], "RPBE": [-0.64, 1.14, 2.9, 4.8, 6.2], "bonds_at_the_saddle": "C–O 2.09 Å", "log10_prefactor": 14.8}, {"step": "TiO(CH3CH(CH3)O)3* → TiO(CH3CH(CH3)O)2* + CH3CH(CH3)O*", "rev-vdW-DF2": [0.92, 1.43, -2.2, 0.4, 2.3], "r²SCAN+rVV10": [1.03, 1.54, -3.3, -0.5, 1.5], "optB88-vdW": [0.98, 1.42, -2.1, 0.5, 2.3], "RPBE": [0.32, 1.35, -1.4, 1.1, 2.9], "bonds_at_the_saddle": "Ti–O 3.60 Å", "log10_prefactor": 13.0}, {"step": "CH3CH(CH3)O* → CH3C(CH3)O* + H*", "rev-vdW-DF2": [1.31, 1.33, 0.1, 2.3, 3.9], "r²SCAN+rVV10": [1.14, 1.38, 0.2, 2.6, 4.3], "optB88-vdW": [1.21, 1.32, 0.9, 3.2, 4.7], "RPBE": [1.56, 1.56, -2.5, 0.2, 2.1], "bonds_at_the_saddle": "C–H 2.51 Å", "log10_prefactor": 14.1}, {"step": "CH3C(CH3)O* → CH3C(CH3)O(g)", "rev-vdW-DF2": [0.96, 0.96, 8.7, 10.4, 11.5], "r²SCAN+rVV10": [1.32, 1.32, 4.9, 7.2, 8.8], "optB88-vdW": [1.14, 1.14, 6.7, 8.8, 10.1], "RPBE": [-0.02, 0.0, 13.0, 13.1, 13.1], "log10_prefactor": 18.8}, {"step": "CH3CHCH3* + H* → CH3CH2CH3*", "rev-vdW-DF2": [-1.07, 0.38, 8.1, 8.9, 9.5], "r²SCAN+rVV10": [-0.82, 0.6, 5.8, 7.0, 7.9], "optB88-vdW": [-0.97, 0.55, 6.4, 7.5, 8.3], "RPBE": [-1.31, 0.48, 7.1, 8.1, 8.8], "bonds_at_the_saddle": "C–H 1.65 Å", "log10_prefactor": 12.3}, {"step": "CH3CH2CH3* → CH3CH2CH3(g)", "rev-vdW-DF2": [0.35, 0.35, 12.1, 12.6, 12.9], "r²SCAN+rVV10": [0.43, 0.43, 11.3, 11.9, 12.3], "optB88-vdW": [0.45, 0.45, 11.1, 11.7, 12.2], "RPBE": [-0.23, 0.0, 13.0, 13.1, 13.1], "log10_prefactor": 15.7}]}, {"dose": "NH3", "sum": "TiO(CH3CH(CH3)O)2* + NH3(g) → TiN(s) + 2 CH3C(CH3)O(g) + 3/2 H2(g) + H2O(g)", "steps": [{"step": "TiO(CH3CH(CH3)O)2* → TiO(CH3CH(CH3)O)* + CH3CH(CH3)O*", "rev-vdW-DF2": [1.24, 1.98, -8.4, -4.7, -2.2], "r²SCAN+rVV10": [1.2, 1.98, -8.4, -4.7, -2.2], "optB88-vdW": [1.21, 1.92, -7.8, -4.2, -1.8], "RPBE": [1.07, 2.05, -9.1, -5.3, -2.7], "bonds_at_the_saddle": "Ti–O 3.40 Å", "log10_prefactor": 12.7}, {"step": "TiO(CH3CH(CH3)O)* → TiO* + CH3CH(CH3)O*", "rev-vdW-DF2": [1.43, 1.85, -6.8, -3.4, -1.0], "r²SCAN+rVV10": [1.52, 1.96, -7.9, -4.3, -1.7], "optB88-vdW": [1.43, 1.86, -6.8, -3.4, -1.0], "RPBE": [1.29, 1.83, -6.6, -3.2, -0.8], "bonds_at_the_saddle": "Ti–O 3.62 Å", "log10_prefactor": 12.9}, {"step": "CH3CH(CH3)O* → CH3C(CH3)O* + H*", "times": "2", "values": "as above"}, {"step": "CH3C(CH3)O* → CH3C(CH3)O(g)", "times": "2", "values": "as above"}, {"step": "NH3(g) → NH3*", "rev-vdW-DF2": [-0.86, 0.0, 5.3, 5.2, 5.2], "r²SCAN+rVV10": [-0.93, 0.0, 5.3, 5.2, 5.2], "optB88-vdW": [-0.89, 0.0, 5.3, 5.2, 5.2], "RPBE": [-0.37, 0.0, 5.3, 5.2, 5.2]}, {"step": "TiO* → Ti(s) + O*, as at a kink, with no saddle by assumption", "reaction_energy_eV": {"rev-vdW-DF2": 0.08, "r²SCAN+rVV10": -0.1, "optB88-vdW": 0.05, "RPBE": -0.38}}, {"step": "2 H* → H2*", "times": "3/2", "rev-vdW-DF2": [-0.61, 0.27, 9.3, 9.9, 10.3], "r²SCAN+rVV10": [-0.36, 0.49, 7.0, 8.0, 8.7], "optB88-vdW": [-0.51, 0.43, 7.6, 8.5, 9.1], "RPBE": [-0.54, 0.39, 8.1, 8.9, 9.4], "bonds_at_the_saddle": "H–H 1.19 Å", "log10_prefactor": 12.3}, {"step": "H2* → H2(g)", "times": "3/2", "rev-vdW-DF2": [0.12, 0.12, 13.0, 13.1, 13.1], "r²SCAN+rVV10": [0.17, 0.17, 12.6, 12.7, 12.8], "optB88-vdW": [0.13, 0.13, 13.0, 13.1, 13.1], "RPBE": [-0.07, 0.0, 13.0, 13.1, 13.1], "log10_prefactor": 14.1}, {"step": "NH3* → NH2* + H*", "times": "2", "rev-vdW-DF2": [0.78, 1.06, 2.4, 4.1, 5.2], "r²SCAN+rVV10": [0.55, 1.03, 2.7, 4.3, 5.4], "optB88-vdW": [0.64, 1.08, 2.1, 3.8, 5.0], "RPBE": [0.67, 1.1, 1.9, 3.7, 4.9], "bonds_at_the_saddle": "N–H 1.51 Å", "log10_prefactor": 13.3}, {"step": "2 NH2* → NH3* + NH*", "rev-vdW-DF2": [0.42, 0.42, 8.0, 8.9, 9.6], "r²SCAN+rVV10": [0.51, 0.51, 7.0, 8.1, 8.9], "optB88-vdW": [0.43, 0.43, 7.8, 8.8, 9.5], "RPBE": [0.42, 0.46, 7.8, 8.5, 9.0], "bonds_at_the_saddle": "N–H 1.29 Å, N–H 1.34 Å", "log10_prefactor": 12.6}, {"step": "NH2* + NH* → NH3* + N*", "rev-vdW-DF2": [0.68, 0.83, 3.1, 4.5, 5.5], "r²SCAN+rVV10": [0.97, 1.08, 0.4, 2.3, 3.6], "optB88-vdW": [0.91, 1.07, 0.5, 2.4, 3.7], "RPBE": [1.06, 1.3, -1.9, 0.4, 2.0], "bonds_at_the_saddle": "N–H 1.23 Å, N–H 1.40 Å", "log10_prefactor": 11.8}, {"step": "NH3* + O* → NH2* + OH*", "note": "Its lowest proposed path had no saddle. Any further barrier is the height of a pose on that path over the lowest one.", "rev-vdW-DF2": [0.22, 0.22, 11.9, 12.2, 12.5], "r²SCAN+rVV10": [0.14, 0.14, 12.7, 12.9, 13.0], "optB88-vdW": [0.22, 0.22, 11.9, 12.2, 12.3], "RPBE": [0.26, 0.26, 11.0, 11.2, 11.5], "log10_prefactor": 14.1}, {"step": "Ti(s) + N* → TiN(s)", "reaction_energy_eV": {"rev-vdW-DF2": -4.82, "r²SCAN+rVV10": -5.01, "optB88-vdW": -4.89, "RPBE": -4.43}}, {"step": "OH* + H* → H2O*", "rev-vdW-DF2": [0.07, 0.48, 6.6, 7.6, 8.2], "r²SCAN+rVV10": [0.32, 0.71, 4.2, 5.6, 6.6], "optB88-vdW": [0.23, 0.66, 4.8, 6.1, 7.0], "RPBE": [0.17, 0.63, 5.0, 6.3, 7.1], "bonds_at_the_saddle": "O–H 1.31 Å", "log10_prefactor": 11.8}, {"step": "H2O* → H2O(g)", "rev-vdW-DF2": [0.61, 0.61, 9.5, 10.4, 11.1], "r²SCAN+rVV10": [0.72, 0.72, 8.4, 9.5, 10.3], "optB88-vdW": [0.64, 0.64, 9.2, 10.2, 10.8], "RPBE": [0.19, 0.19, 13.0, 13.1, 13.1], "log10_prefactor": 15.8}]}]}, "competing_reactions": {"fastest_steps_of_each_reactant_and_ligand": {"Ti(CH3CH(CH3)O)4*": [{"step": "Ti(CH3CH(CH3)O)4* → TiO(CH3CH(CH3)O)3* + CH3CHCH3*", "values": "as above"}, {"step": "Ti(CH3CH(CH3)O)4* → Ti(CH3CH(CH3)O)3* + CH3CH(CH3)O*", "rev-vdW-DF2": [1.26, 1.59, -2.9, 0.0, 2.0], "r²SCAN+rVV10": [1.48, 1.73, -4.4, -1.2, 1.0], "optB88-vdW": [1.37, 1.6, -3.1, -0.1, 1.9], "RPBE": [0.16, 1.29, 0.2, 2.6, 4.2], "bonds_at_the_saddle": "Ti–O 3.66 Å", "log10_prefactor": 13.9}, {"step": "Ti(CH3CH(CH3)O)4* + H* → Ti(CH3CH(CH3)O)3* + CH3CH(CH3)OH*", "note": "Its top is the highest of several saddles.", "rev-vdW-DF2": [1.48, 1.64, -4.9, -1.5, 0.8], "r²SCAN+rVV10": [1.95, 2.01, -8.8, -4.8, -2.0], "optB88-vdW": [1.73, 1.78, -6.4, -2.8, -0.2], "RPBE": [0.42, 1.14, 0.4, 2.9, 4.5], "bonds_at_the_saddle": "Ti–O 3.91 Å, O–H 0.99 Å", "log10_prefactor": 12.9}, {"step": "Ti(CH3CH(CH3)O)4* → Ti(CH3CH(CH3)O)4(g)", "rev-vdW-DF2": [3.91, 3.91, -18.0, -10.8, -5.8], "r²SCAN+rVV10": [4.61, 4.61, -25.4, -16.9, -11.0], "optB88-vdW": [4.37, 4.37, -22.9, -14.9, -9.3], "RPBE": [0.33, 0.33, 13.0, 13.1, 13.1], "log10_prefactor": 23.6}], "NH3*": [{"step": "NH3* + NH* → 2 NH2*", "rev-vdW-DF2": [-0.42, 0.0, 13.0, 13.1, 13.1], "r²SCAN+rVV10": [-0.51, 0.0, 13.0, 13.1, 13.1], "optB88-vdW": [-0.43, 0.0, 13.0, 13.1, 13.1], "RPBE": [-0.42, 0.04, 12.9, 12.7, 12.5], "bonds_at_the_saddle": "N–H 1.29 Å, N–H 1.34 Å", "log10_prefactor": 13.1}, {"step": "NH3* + O* → NH2* + OH*", "values": "as above"}, {"step": "NH3* + N* → NH2* + NH*", "rev-vdW-DF2": [-0.68, 0.15, 11.6, 11.6, 11.6], "r²SCAN+rVV10": [-0.97, 0.11, 12.0, 12.0, 11.9], "optB88-vdW": [-0.91, 0.16, 11.4, 11.5, 11.5], "RPBE": [-1.06, 0.24, 10.6, 10.8, 11.0], "bonds_at_the_saddle": "N–H 1.23 Å, N–H 1.40 Å", "log10_prefactor": 12.9}, {"step": "NH3* → NH3(g)", "rev-vdW-DF2": [0.86, 0.86, 7.0, 8.4, 9.3], "r²SCAN+rVV10": [0.93, 0.93, 6.2, 7.7, 8.8], "optB88-vdW": [0.89, 0.89, 6.7, 8.1, 9.1], "RPBE": [0.37, 0.37, 12.2, 12.7, 13.0], "log10_prefactor": 15.9}, {"step": "NH3* → NH2* + H*", "values": "as above"}], "H2*": [{"step": "H2* → H2(g)", "values": "as above"}, {"step": "H2* → 2 H*", "rev-vdW-DF2": [0.61, 0.89, 2.6, 4.2, 5.2], "r²SCAN+rVV10": [0.36, 0.85, 3.1, 4.5, 5.5], "optB88-vdW": [0.51, 0.94, 2.0, 3.7, 4.8], "RPBE": [0.54, 0.94, 2.1, 3.7, 4.8], "bonds_at_the_saddle": "H–H 1.19 Å", "log10_prefactor": 11.9}], "CH3CH(CH3)O*": [{"step": "CH3CH(CH3)O* + NH3* → CH3CH(CH3)OH* + NH2*", "rev-vdW-DF2": [1.0, 1.0, 2.5, 4.4, 5.8], "r²SCAN+rVV10": [1.02, 1.02, 2.3, 4.3, 5.6], "optB88-vdW": [1.01, 1.01, 2.5, 4.4, 5.8], "RPBE": [0.93, 0.93, 3.3, 5.1, 6.0], "bonds_at_the_saddle": "N–H 1.63 Å, O–H 1.08 Å", "log10_prefactor": 13.2}, {"step": "CH3CH(CH3)O* → CH3C(CH3)O* + H*", "values": "as above"}, {"step": "CH3CH(CH3)O* → CH3CHCH3* + O*", "rev-vdW-DF2": [0.35, 1.81, -4.0, -0.8, 1.5], "r²SCAN+rVV10": [0.13, 1.75, -3.4, -0.3, 2.0], "optB88-vdW": [0.2, 1.7, -2.9, 0.1, 2.3], "RPBE": [0.31, 1.56, -1.4, 1.4, 3.4], "bonds_at_the_saddle": "C–O 2.30 Å", "log10_prefactor": 15.1}]}, "the_precursor_alone": {"about": "One dose and purge of the precursor on the clean face at 400 °C, in rev-vdW-DF2's simulation.", "gases_given_off_less_taken_up_per_nm2": {"Ti(CH3CH(CH3)O)4(g)": -1.8, "CH3C(CH3)O(g)": 1.7, "CH3CHCH2(g)": 1.0, "H2(g)": 1.0, "CH3CH2CH3(g)": 0.71, "CH3CH(CH3)OH(g)": 0.031}, "left_on_each_nm2": {"TiO(CH3CH(CH3)O)2*": 1.7}, "one_of_its_routes": "Ti(CH3CH(CH3)O)4(g) → TiO(CH3CH(CH3)O)2* + CH3C(CH3)O(g) + CH3CH2CH3(g)", "steps": [{"step": "Ti(CH3CH(CH3)O)4(g) → Ti(CH3CH(CH3)O)4*", "values": "as above"}, {"step": "Ti(CH3CH(CH3)O)4* → TiO(CH3CH(CH3)O)3* + CH3CHCH3*", "values": "as above"}, {"step": "TiO(CH3CH(CH3)O)3* → TiO(CH3CH(CH3)O)2* + CH3CH(CH3)O*", "values": "as above"}, {"step": "CH3CH(CH3)O* → CH3C(CH3)O* + H*", "values": "as above"}, {"step": "CH3C(CH3)O* → CH3C(CH3)O(g)", "values": "as above"}, {"step": "CH3CHCH3* + H* → CH3CH2CH3*", "values": "as above"}, {"step": "CH3CH2CH3* → CH3CH2CH3(g)", "values": "as above"}]}, "by_thermodynamics": {"about": "Each reactant's most favourable overall reaction by itself or with the film, whatever its rate, among the calculated solids and this network's gases, by rev-vdW-DF2's free energy at 300 °C.", "Ti(CH3CH(CH3)O)4": {"reaction": "TiN(s) + Ti(CH3CH(CH3)O)4(g) → 2 TiO2(s) + 5 C(s) + 1/2 N2(g) + 7 CH4(g)", "electronic energy, and free energy at 200, 300 and 400 °C with each gas at 1 bar, in eV": {"rev-vdW-DF2": [-5.05, -9.42, -10.19, -10.95], "r²SCAN+rVV10": [-5.59, -9.96, -10.73, -11.49], "optB88-vdW": [-5.42, -9.79, -10.56, -11.32], "RPBE": [-4.94, -9.31, -10.08, -10.84]}, "agreement": "The functionals agree on the sign at 300 °C, where they differ by up to 0.65 eV, or 6% of its mean size."}, "NH3": {"reaction": "NH3(g) → 3/2 H2(g) + 1/2 N2(g)", "electronic energy, and free energy at 200, 300 and 400 °C with each gas at 1 bar, in eV": {"rev-vdW-DF2": [0.84, -0.01, -0.12, -0.24], "r²SCAN+rVV10": [0.99, 0.14, 0.03, -0.09], "optB88-vdW": [0.77, -0.08, -0.19, -0.31], "RPBE": [0.8, -0.05, -0.16, -0.28]}, "agreement": "The functionals disagree on the sign at 300 °C, where they differ by up to 0.22 eV, or 176% of its mean size."}, "H2": "none"}, "decomposition_in_the_gas": {"method": "Single points in Gaussian bases in our DFT code, on PBE0-D3(BJ) structures, for the single steps that a search with the learned potential OrbMol-v2 found likeliest. Saddles have transition-state theory's rates, and bonds that break without one a ceiling, from rejoining at every collision. The rates are for 10 Pa of the vapour in 100 Pa of N2, and are forward ones alone, so less is lost where the products rejoin. Surfaces, chains and routes of several steps aren't counted, and can be far faster. Against 5 measured rates of silanes' and aluminium alkyls' eliminations at high pressure, the rates were off by a mean factor of 18.1 in ωB97M-V, 19.8 in PBE0-D3(BJ) and 86.0 in r²SCAN-D4. As free-energy barriers, in ωB97M-V, 8 differences between them of over 0.2 eV (0.68 on average) were 29% off, and 100% had the right sign. So ωB97M-V missed our pass mark (tenfold, with differences under 50% off and 85% right in sign). No transition metal's rate was checked, nor the slowing at low pressure. These rates aren't in the simulation.", "Ti(CH3CH(CH3)O)4": {"fastest_at_400_°C": "Ti(CH3CH(CH3)O)4 → TiH(CH3CH(CH3)O)3 + CH3C(CH3)O", "log10 of the calculated channels' forward rate per second at 200, 300 and 400 °C": {"ωB97M-V": [-7.2, -3.5, -0.9], "PBE0-D3(BJ)": [-8.4, -4.5, -1.8], "r²SCAN-D4": [-7.6, -3.8, -1.2], "ωB97M(2)": [-7.8, -4.0, -1.3]}}, "NH3": {"fastest_at_400_°C": "NH3 → NH2 + H", "log10 of a ceiling on the calculated channels' forward rate per second at 200, 300 and 400 °C": {"ωB97M-V": [-38.2, -29.6, -23.6], "PBE0-D3(BJ)": [-36.8, -28.6, -22.7], "r²SCAN-D4": [-36.3, -28.1, -22.3], "ωB97M(2)": [-38.4, -29.8, -23.8], "CCSD(T)": [-37.9, -29.4, -23.5]}}, "H2": {"fastest_at_400_°C": "H2 → 2 H", "log10 of a ceiling on the calculated channels' forward rate per second at 200, 300 and 400 °C": {"ωB97M-V": [-39.8, -31.6, -25.8], "PBE0-D3(BJ)": [-38.0, -30.1, -24.5], "r²SCAN-D4": [-39.4, -31.3, -25.6], "ωB97M(2)": [-39.8, -31.6, -25.8], "CCSD(T)": [-40.2, -31.9, -26.1]}}}}, "simulated_growth": {"about": "Simulated every 25 °C. Growth is the metal's atoms a nm² in the last cycle, and counts from 0.15. It's unlimited, as in chemical vapour deposition, if it's over 30 or if a dose of the precursor by itself still deposits over a quarter as much after 200 to 1,900 s of it, on the shared steps, which lack any traps or routes that this cycle's add. That deposit may then still be changing, by tenfold or more. What one reactant deposits otherwise is named at about that share, and etching is a net loss of the metal. Such rates assume an endless supply of gas. Self-limited growth needn't be saturated, since the cycle may clear the residues that stop a reactant by itself. A window is where growth is self-limited, the metal's share of the deposit is within 9 at.% of the film's, the precursor doesn't go on depositing with its residues, and no foreign solid is named. One is named only if it's favoured at the end of every dose (in unlimited growth, of the precursor's), among the elements and the incomplete set of compounds, nearly all binary, that were calculated. The face also has to hold over one atom a nm² of each of its foreign elements, even if only in whole ligands, so a solid may be favoured within a window too. Of several, the one that gains most for each of its atoms is named, though another may be more stable. All four functionals put every checked deposition from a halide, a carbonyl or RuO4 too far uphill, by about half of its enthalpy's mean size, so a lack of growth, or etching, may be false even where they agree.", "doubt": "On a nitride the model has only some of the states through which a real cycle may run, and the metal has to lose its halogens and organic ligands before it joins the film. That can decide the outcome, so a lack of growth may be false. Any metal from the precursor by itself grows at this compound face's rates, though it would soon cover the face, so such growth may be false. The precursor's carbon has no sink in the model's main runs, so any that stays shuts the face, and limits the growth by assumption. A lack of deposition by the precursor alone, or a window's upper end, is therefore no sign that it's stable. In the other limit, if its carbon can also become graphite with no barrier, which may be too easy, the precursor alone first goes on depositing at 450 °C in rev-vdW-DF2. Only bare C atoms and chains become graphite, so any other fragments can jam the face, and delay that by over 100 K.", "rev-vdW-DF2": {"°C": [100, 150, 200, 250, 300, 350, 400], "Ti in a cycle": [0, 0, 0, 0, 0, 0, 0.066], "N in a cycle": [0, 0, 0, 0, 0, 0, 0.066], "Ti from the precursor alone, with no sink for its carbon": [0, 0, 0, 0, 0, 0, 0], "Ti from the precursor alone, if its residues can form solids, and its carbon graphite, with no barrier": [0, 0, 0, 0, 0, 0, 0], "C left in broken ligands by its first dose": [0.91, 0, 0, 0, 0, 0, 0], "at_400_°C_where_the_cycles_give_no_growth": {"left_on_each_nm2": {"TiO(CH3CH(CH3)O)2*": 1.8, "TiO(CH3CH(CH3)O)*": 0.062}, "most_limiting_step": "CH3CH(CH3)O* → CH3C(CH3)O* + H*, in the dose and purge of NH3. Its barrier on the bare face is 1.33 eV. Made ten times faster both ways, it raises the growth a few cycles later from 0.066 to 0.17, the most of 17 tried that pile up no residue. Over the last 20 of 200 more cycles the mean growth is 0.17 with that haste, and 0.066 without."}}, "r²SCAN+rVV10": {"°C": [100, 150, 200, 250, 300, 350, 400], "Ti in a cycle": [0, 0, 0, 0, 0, 0, 0.049], "N in a cycle": [0, 0, 0, 0, 0, 0, 0.049], "Ti from the precursor alone, with no sink for its carbon": [0, 0, 0, 0, 0, 0, 0], "Ti from the precursor alone, if its residues can form solids, and its carbon graphite, with no barrier": [0, 0, 0, 0, 0, 0, 0], "C left in broken ligands by its first dose": [2.5, 0, 0, 0, 0, 0, 0], "at_400_°C_where_the_cycles_give_no_growth": {"left_on_each_nm2": {"TiO(CH3CH(CH3)O)2*": 1.8, "TiO(CH3CH(CH3)O)*": 0.14}, "most_limiting_step": "TiO(CH3CH(CH3)O)* → TiO* + CH3CH(CH3)O*, in the dose and purge of H2. Its barrier on the bare face is 1.96 eV. Made ten times faster both ways, it raises the growth a few cycles later from 0.049 to 0.17, the most of 22 tried that pile up no residue. Over the last 20 of 200 more cycles the mean growth is 0.17 with that haste, and 0.049 without."}}, "optB88-vdW": {"°C": [100, 150, 200, 250, 300, 350, 400], "Ti in a cycle": [0, 0, 0, 0, 0, 0, 0.15], "N in a cycle": [0, 0, 0, 0, 0, 0, 0.15], "Ti from the precursor alone, with no sink for its carbon": [0, 0, 0, 0, 0, 0, 0], "Ti from the precursor alone, if its residues can form solids, and its carbon graphite, with no barrier": [0, 0, 0, 0, 0, 0, 0.018], "C left in broken ligands by its first dose": [0.13, 0, 0, 0, 0, 0, 0], "at_375_°C_where_the_cycles_give_no_growth": {"left_on_each_nm2": {"TiO(CH3CH(CH3)O)2*": 1.8, "TiO(CH3CH(CH3)O)*": 0.11}, "most_limiting_step": "CH3CH(CH3)O* → CH3C(CH3)O* + H*, in the dose and purge of H2. Its barrier on the bare face is 1.32 eV. Made ten times faster both ways, it raises the growth a few cycles later from 0.039 to 0.1, the most of 21 tried that pile up no residue. Over the last 20 of 200 more cycles the mean growth is 0.1 with that haste, and 0.039 without."}}, "RPBE": {"°C": [100, 150, 200, 250, 300, 350, 400], "Ti in a cycle": [0, 0, 0, 0, 0, 0, 0], "N in a cycle": [0, 0, 0, 0, 0, 0, 0], "Ti from the precursor alone, with no sink for its carbon": [0, 0, 0, 0, 0, 0, 0], "Ti from the precursor alone, if its residues can form solids, and its carbon graphite, with no barrier": [0, 0, 0, 0, 0, 0, 0], "C left in broken ligands by its first dose": [0, 0, 0, 0, 0, 0, 0], "at_400_°C_where_the_cycles_give_no_growth": {"left_on_each_nm2": {}}}, "rev-vdW-DF2, if every adsorbate crowds every other": {"50 to 375 °C": "no growth of TiN", "400 to 450 °C": "no growth of TiN, with solid Ti6O11 favoured", "475 °C": "no growth of TiN, with solid Ti6O11 favoured; the precursor by itself deposits more if its residues can form TiO", "500 °C": "no growth of TiN, with solid Ti7O13 favoured; the precursor by itself deposits more if its residues can form TiO", "525 to 575 °C": "self-limited growth; the precursor by itself deposits more if its residues can form TiO", "600 °C": "unlimited growth, with solid Ti4O7 favoured; the precursor by itself deposits more if its residues can form TiO", "625 °C": "unlimited growth, with solid Ti3O5 favoured; the precursor by itself deposits more if its residues can form TiO"}}, "one_simulated_cycle": {"about": "Cycle 6 of rev-vdW-DF2's simulation at 425 °C, on each nm². Only the largest amounts are given.", "doses": [{"dose": "Ti(CH3CH(CH3)O)4", "gases_given_off_less_taken_up": {"Ti(CH3CH(CH3)O)4(g)": -0.25, "CH3C(CH3)O(g)": 0.21, "CH3CHCH2(g)": 0.15, "H2(g)": 0.13, "CH3CH2CH3(g)": 0.096}, "left_after_its_purge": {"TiO(CH3CH(CH3)O)2*": 1.9, "Ti*": 0.089, "TiO(CH3CH(CH3)O)*": 0.08}, "change_in_solids": {}}, {"dose": "NH3", "gases_given_off_less_taken_up": {"H2(g)": 0.44, "CH3C(CH3)O(g)": 0.33, "NH3(g)": -0.29, "H2O(g)": 0.16, "N2(g)": 0.02}, "left_after_its_purge": {"TiO(CH3CH(CH3)O)2*": 1.7, "TiO(CH3CH(CH3)O)*": 0.083}, "change_in_solids": {"TiN(s)": 0.25}}, {"dose": "H2", "gases_given_off_less_taken_up": {"CH3C(CH3)O(g)": 0.21, "H2O(g)": 0.086, "H2(g)": 0.019}, "left_after_its_purge": {"TiO(CH3CH(CH3)O)2*": 1.6, "TiO(CH3CH(CH3)O)*": 0.12, "Ti*": 0.088}, "change_in_solids": {}}]}, "simulated_window_up_to_400_°C": {"rev-vdW-DF2": "none", "r²SCAN+rVV10": "none", "optB88-vdW": "400 °C", "RPBE": "none", "agreement": "The functionals disagree on whether there is one.", "rev-vdW-DF2, if every adsorbate crowds every other": "none", "what the precursor's own deposition leaves of each window if its carbon can also become graphite with no barrier": {"optB88-vdW": "400 °C"}, "solids_within_a_cycle": "At 425 °C rev-vdW-DF2 favours solid Ti5O9 after Ti(CH3CH(CH3)O)4, by 0.50 eV an atom; and Ti5O9 after H2, by 0.43 eV an atom. The model keeps such atoms on top, for another dose to remove, so a real film may be less pure, or that solid."}}